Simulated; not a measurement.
{"formula": "Ca2MnVO6", "space_group": "P2_1/m", "property": "surface energy and band edges", "of": {"face": "(1 2 -1)", "termination": "half a plane of O, with half a plane of O at 0.25 Å and O at 0.34 Å beneath it as cut"}, "method": {"name": "r²SCAN+U (U = 1.7 eV on Mn and 1 eV on V) on a slab", "program": "dft", "known_error": "Magnets with a gap are untested, and on ten faces of other crystals ionisation energies were on average 0.8 eV too low in r²SCAN and 0.4 eV off in HSE06, and up to 1.7 and 1.1 too low. No slab in those tests had a U."}, "notes": ["The slab was started in the crystal's magnetic order, and no other was tried at the face.", "The moments are sizes, for each element's outermost atoms, however deep those lie. Each is within a sphere whose radius is about 0.4 of its atom's shortest bond, so a change in that bond at the face changes the value by that alone.", "The cut isn't flat, but goes round some atoms.", "The cut breaks 17.3 Ca–O (2.33 to 2.61 Å), 7.4 Mn–O (1.90 to 2.20 Å) and 2.5 V–O (1.90 Å) bonds per nm², for the two new faces together.", "The slab is bare and stoichiometric. A learned potential (PET-OMat) chose its cut and starting positions, from which r²SCAN+U relaxed it, with its middle held. A reconstruction may have been missed.", "The remaining notes are on the crystal's structure and ground state.", "In our tests on oxides, the gap in r²SCAN with a U missed measured ones by 0.5 eV on average, and was about as often too wide as too narrow.", "r²SCAN+U can choose the wrong magnetic order, or give one to a crystal that really has none."], "caution": "Some of these results are doubtful; see the notes after them.", "structure": {"cell": {"a": 5.352, "b": 7.405, "c": 5.499, "beta": 93.03}, "sites": [["Ca", "2e", 0.0052, 0.25, 0.4448], ["Ca", "2e", 0.4903, 0.25, 0.9519], ["Mn", "2a", 0, 0, 0], ["V", "2d", 0.5, 0, 0.5], ["O", "2e", 0.5794, 0.25, 0.5197], ["O", "2e", 0.9226, 0.25, 0.0143], ["O", "4f", 0.2293, 0.0395, 0.6846], ["O", "4f", 0.2985, 0.041, 0.2118]], "relaxed_in": "r²SCAN+U (U = 1.7 eV on Mn and 1 eV on V)", "starting_structure": "a guess, made by putting other elements into a known structure and scaling its cell", "slab": {"atoms": 240, "thickness_A": 16.2, "surface_cell": {"a": 13.02, "b": 13.26, "gamma": 110.7}}}, "values": {"surface_energy_J_per_m2": 0.88, "ionisation_energy_eV": 5.88, "electron_affinity_eV": 4.98, "gap_at_face_eV": 0.9, "tensile_surface_stress_averaged_over_directions_N_per_m": -0.2, "outer_atoms_move_out_from_slab_middle_A": {"O": -0.14}, "moment_within_spheres_of_topmost_atoms_μB": {"Mn": 3.05}, "their_moment_within_spheres_in_the_crystal_μB": {"Mn": 3.23}}, "ground_state": {"method": "r²SCAN+U", "program": "dft", "energy_above_hull_meV_per_atom": 65, "magnetic_order": "antiferromagnetic"}, "notes_on_the_results": {"notes": ["Relaxing moves O atoms by up to 2.4 Å, so the values are of a face that has rearranged, and may no longer end as it was cut.", "The surface energy isn't converged with thickness, or else the two slabs' spins or orbitals are in different states: a thinner slab gives 0.97 J/m².", "Shaken and relaxed in DFT, the crystal itself gains a little by distorting, which may have lowered this surface energy by up to 0.07 J/m².", "HSE06 wasn't run on this slab, and so gives no band edges, but it gives the crystal a gap of 1.94 eV.", "In the slab's middle, the orbitals that have a U started from the crystal's own filling. Near its faces they went on from a thinner slab's, which had started from that too. The free atoms were slightly shaken. Some or all of the outer Mn ions ended in another filling than the crystal's. The outer ions' other fillings weren't searched, and one may lie lower.", "Another cut of this face gives 0.92 J/m²."]}, "run_times": {"this_property": ["The learned potential PET-OMat, first guess at the structure, which DFT may not use (40 atoms): 9 s on 4 vCPUs (AMD EPYC).", "The learned potential PET-OMat, screening and relaxations of candidate slabs, 4 runs: from 93 s (at most 96 atoms, 1 face) to 11 min (at most 200 atoms, 9 faces) on 16 vCPUs, summing to 19 min.", "r²SCAN+U relaxation in a fixed cell, 10 runs (spin-polarised): from 1.8 min (40 atoms, 15 k-points, cell with vacuum, 7 steps) to 22 min (160 atoms, 4 k-points, cell with vacuum, 21 steps) on 16 vCPUs, summing to 86 min.", "r²SCAN+U single point, 11 runs (spin-polarised): from 34 s (40 atoms, 90 k-points) to 9.2 min (160 atoms, 9 k-points, cell with vacuum) on 16 vCPUs (AMD EPYC), summing to 42 min.", "r²SCAN+U single point, 2 runs (240 atoms, 9 k-points, spin-polarised, cell with vacuum): 11 min each on 32 vCPUs.", "r²SCAN+U single point with band energies, 2 runs (240 atoms, 9 k-points, bands at 14 k-points, spin-polarised, cell with vacuum): 16 to 29 min each on 32 vCPUs.", "r²SCAN+U single point with band energies, 3 runs (spin-polarised): from 14 s (40 atoms, 16 k-points, bands at 1 k-point) to 8.5 min (120 atoms, 18 k-points, bands at 22 k-points, cell with vacuum) on 16 vCPUs (AMD EPYC), summing to 9.0 min.", "HSE06 single point with band energies (40 atoms, 16 k-points, bands at 4 k-points, spin-polarised): 2.2 min on 16 vCPUs (AMD EPYC).", "HSE06 single point (80 atoms, 6 k-points, spin-polarised, cell with vacuum): 73 min on 32 vCPUs (AMD EPYC).", "r²SCAN+U single point, with its SCF unconverged, 2 runs (80 atoms, 24 k-points, spin-polarised, cell with vacuum): 79 to 85 min each on 16 vCPUs (AMD EPYC).", "r²SCAN+U single point, with its SCF unconverged (80 atoms, 24 k-points, spin-polarised, cell with vacuum): 1.9 h on 32 vCPUs (Intel Xeon).", "Together these used 222 vCPU-hours.", "These runs were for 5 cuts of its faces together."]}}